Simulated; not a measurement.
{"formula": "CoRh2Zn", "space_group": "Fm-3m", "property": "magnetocrystalline anisotropy and orbital moments", "method": {"name": "r²SCAN with spin–orbit coupling, by second variation with a local stand-in for r²SCAN's exchange–correlation kernel in the spins' response", "program": "dft", "known_error": "We haven't tested its orbital moments against measurements."}, "notes": ["Orbital moments are means over a site's atoms, within atomic spheres, in second variation, and positive where parallel to the atom's spin.", "The finest k-mesh has 729 points, with 42 empty bands and a smearing of 0.1 eV.", "The remaining notes are on the crystal's structure and ground state.", "r²SCAN puts the magnetic metals Cr, Fe and Co too low in energy beside many of their compounds, so one that has been made can seem unstable, most of all where that element is among its competing phases.", "r²SCAN can give a metal moments that are too large, or that the real one lacks, and can choose the wrong order."], "caution": "The crystal's structure or ground state is in some doubt; see the notes after the results.", "values": {"anisotropy_constant_MJ_per_m3": null, "spin_magnetisation_T": 0.85, "orbital_moments_μB": {"spins along a": {"Co": 0.063, "Rh": 0.055}}}, "structure": {"cell": {"a": 5.952}, "sites": [["Co", "4a", 0, 0, 0], ["Rh", "8c", 0.25, 0.25, 0.25], ["Zn", "4b", 0.5, 0.5, 0.5]], "relaxed_in": "r²SCAN", "starting_structure": "a calculated one from the Alexandria database"}, "ground_state": {"method": "r²SCAN", "program": "dft", "energy_above_hull_meV_per_atom": 17, "magnetic_order": "ferromagnetic"}, "notes_on_the_results": {"notes": ["Spin–orbit coupling is added to the collinear state by second variation. In r²SCAN the spin moments within atomic spheres are Co 2.44, Rh 0.76 μB.", "The crystal and its order are cubic, so to second order in the coupling no direction is favoured. The fourth-order constant that is left isn't calculated. In a metal it is usually some hundredths of a MJ/m³, but can be much more where an atom has a large orbital moment.", "The remaining notes are on the crystal's structure and ground state.", "The ground state leaves out spin–orbit coupling, which is strong on Rh, and can change or remove the moments, and with them the order and any gap."]}, "run_times": {"this_property": ["r²SCAN single point with force-theorem magnetic anisotropy (4 atoms, 9×9×9 k-mesh, spin-polarised): 32 s on 4 vCPUs (Intel Xeon)."]}}